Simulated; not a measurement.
{"formula": "Ru2TiGe", "space_group": "Fm-3m", "property": "surface energy and work function", "of": {"face": "(1 1 1)", "terminations": ["half a plane of Ru, with Ti at 0.87 Å beneath it as cut", "half a plane of Ru, with Ge at 0.87 Å beneath it as cut"]}, "method": {"name": "r²SCAN on a slab", "program": "dft", "known_error": "In our r²SCAN tests, work functions were 0.2 eV too low on average and up to 0.7 (37 faces of 16 crystals), and five elements' mean surface energies within 21% of measurement; compounds' are untested."}, "notes": ["The surface stress is rough: in our test on one face of a metal, it went from 0.8 to 1.9 N/m with the mesh and the thickness.", "The cut leaves half of one plane on each side, and a face that ends in a whole plane can have very different values.", "The cut breaks 19.0 Ru–Ge (2.62 Å), 19.0 Ru–Ru (3.02 Å), 19.0 Ru–Ti (2.62 Å) and 19.0 Ti–Ge (3.02 Å) bonds per nm², for the two new faces together.", "The slab's two sides differ, so its energy and stress are their means, and any pair of numbers is in the order of the terminations.", "The slab is bare and stoichiometric. A learned potential (PET-OMat) chose its cut and starting positions, from which r²SCAN relaxed it, with its middle held. A reconstruction may have been missed, and no other thickness was tried.", "The remaining notes are on the crystal's structure and ground state.", "In an intermetallic compound, boride, carbide or silicide of a transition metal, the gap in r²SCAN can be too wide as well as too narrow."], "values": {"mean_surface_energy_J_per_m2": 2.95, "work_function_eV": [3.94, 4.56], "mean_tensile_surface_stress_averaged_over_directions_N_per_m": 2.3, "outer_atoms_move_out_from_slab_middle_A": [{"Ru": -0.21}, {"Ru": -0.3}]}, "structure": {"cell": {"a": 6.039}, "sites": [["Ru", "8c", 0.25, 0.25, 0.25], ["Ti", "4a", 0, 0, 0], ["Ge", "4b", 0.5, 0.5, 0.5]], "relaxed_in": "r²SCAN", "starting_structure": "a calculated one from the Materials Cloud three-dimensional crystals database, as copied in the data set Massive Atomic Diversity", "slab": {"atoms": 32, "thickness_A": 13.9, "surface_cell": {"a": 4.27, "b": 7.4, "gamma": 90.0}}}, "ground_state": {"method": "r²SCAN", "program": "dft", "energy_above_hull_meV_per_atom": 0, "magnetic_order": "none"}, "notes_on_the_results": {"notes": ["Another cut of this face gives 3.01 J/m², as the mean of its two sides.", "Another cut of this face gives 2.93 J/m²."]}, "run_times": {"this_property": ["The learned potential PET-OMat, first guess at the structure, which DFT may not use (4 atoms): 14 s on 4 vCPUs (AMD EPYC).", "The learned potential PET-OMat, screening and relaxations of candidate slabs, 3 runs (at most 112 atoms): from 25 s (1 face) to 50 s (8 faces) on 16 vCPUs, summing to 1.7 min.", "r²SCAN relaxation in a fixed cell (28 atoms, 54 k-points, cell with vacuum, 4 steps): 4 s on one H100 GPU.", "r²SCAN relaxation in a fixed cell, 5 runs (cell with vacuum): from 17 s (16 atoms, 81 k-points, 5 steps) to 75 s (32 atoms, 45 k-points, 6 steps) on 16 vCPUs, summing to 3.6 min.", "r²SCAN single point, 6 runs: from 18 s (20 atoms, 169 k-points, cell with vacuum) to 2.3 min (32 atoms, 104 k-points, cell with vacuum) on 16 vCPUs (AMD EPYC), summing to 5.3 min.", "r²SCAN single point, 5 runs: from 28 s (4 atoms, 3,211 k-points) to 65 s (16 atoms, 169 k-points, cell with vacuum) on 4 vCPUs, summing to 3.4 min.", "Together these used 3.1 vCPU-hours and 4 s of an H100.", "These runs were for 6 cuts of its faces together."]}}